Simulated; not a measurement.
{"formula": "Ba2GaHP4O14", "space_group": "P-1", "property": "orbital make-up of the electronic states", "method": {"name": "r²SCAN, with Löwdin's projections of the states", "program": "our DFT code", "known_error": "In our tests on 61 crystals, our DFT code and VASP agreed within 0.05 eV on a centre and 1 point on a share nine times in ten, but another choice of orbitals often changes a share by 10 to 60% of itself, and typically moves a centre by 0.1 eV, or by 0.3 for an early metal's d and 0.7 for a metal's p."}, "notes": ["Our DFT code projects the states on free atoms' orbitals, made orthogonal by Löwdin's method, and our own script averages over energy, so counts and shares are approximate.", "A shell's centre is the mean energy of the middle 80% of its filled states, over all its element's atoms, and its marks are the means around their 10% and 90% points. Its count includes its share of the bonds, so a formally empty shell has one too.", "What a shell has below the lowest energy that is counted, as in the 2s bands of N, O and F, is left out, so its count can be short.", "Energies are from the valence-band top, and states are counted down to −12 eV, or −17 for Ba 5p and Ga 4s. A shell may have gaps between its marks, so its centre is a mean and needn't be a level. Weight in a distant band can pull a mark far out, and the centre too.", "The shares of the highest filled and the lowest empty state are means over any states that are degenerate with them. Those within 0.3 eV can differ, since a flatter band nearby can outweigh that state.", "The empty d shell of Ba is projected on for the shares, and not for the counts.", "The d shell of Ba is wide enough to take in part of the neighbours' states, so its weight in the filled states can be too high.", "These states are calculated without spin–orbit coupling, which would split Ba 5p.", "The remaining notes are on the crystal's structure and ground state.", "The gap in r²SCAN is typically 20 to 30% too narrow, by our tests."], "caution": "Some of these results are doubtful; see the notes after them.", "values": {"filled_shells": {"Ba 5p": {"electrons_per_atom": 6.0, "centre_eV": -9.9, "lower_mark_eV": -10.2, "upper_mark_eV": -8.6}, "Ga 4s": {"electrons_per_atom": 0.5, "centre_eV": -7.25, "lower_mark_eV": -8.6, "upper_mark_eV": -3.2}, "Ga 4p": {"electrons_per_atom": 0.8, "centre_eV": -5.23, "lower_mark_eV": -7.2, "upper_mark_eV": -2.1}, "H 1s": {"electrons_per_atom": 0.4, "centre_eV": -7.93, "lower_mark_eV": -9.5, "upper_mark_eV": -4.6}, "P 3p": {"electrons_per_atom": 1.1, "centre_eV": -5.17, "lower_mark_eV": -9.2, "upper_mark_eV": -2.2}, "O 2p": {"electrons_per_atom": 5.1, "centre_eV": -2.63, "lower_mark_eV": -6.8, "upper_mark_eV": -0.4}}, "shares_within_0.3_eV_of_the_valence_band_top_percent": {"O 2p": 97, "Ba 5d": 1, "the rest": 2}, "shares_within_0.3_eV_of_the_conduction_band_bottom_percent": {"Ga 4s": 17, "O 2p": 7, "H 1s": 1, "Ba 5d": 1, "P 3p": 1, "the rest": 73}, "shares_of_the_highest_filled_state_percent": {"O 2p": 97, "Ba 5d": 1, "the rest": 2}, "shares_of_the_lowest_empty_state_percent": {"Ga 4s": 15, "O 2p": 4, "H 1s": 1, "the rest": 79}}, "structure": {"cell": {"a": 4.796, "b": 7.635, "c": 8.546, "alpha": 107.99, "beta": 97.06, "gamma": 106.26}, "sites": [["Ba", "2i", 0.1582, 0.4728, 0.7411], ["Ga", "1a", 0, 0, 0], ["H", "1b", 0, 0, 0.5], ["P", "2i", 0.3757, 0.1698, 0.375], ["P", "2i", 0.4491, 0.8165, 0.1383], ["O", "2i", 0.1546, 0.1482, 0.4888], ["O", "2i", 0.2235, 0.1316, 0.8682], ["O", "2i", 0.2552, 0.2031, 0.2158], ["O", "2i", 0.2559, 0.8387, 0.9945], ["O", "2i", 0.3317, 0.671, 0.5304], ["O", "2i", 0.3357, 0.6119, 0.1401], ["O", "2i", 0.4176, 0.9586, 0.3131]], "relaxed_in": "r²SCAN", "starting_structure": "a measured one from the Crystallography Open Database"}, "ground_state": {"method": "r²SCAN", "program": "our DFT code", "energy_above_hull_meV_per_atom": 0, "magnetic_order": "none"}, "notes_on_the_results": {"notes": ["The highest energy at which Ba 5p holds most of the states is −9.80 eV, with no empty range between that and the next filled states.", "The rest of the states lies in shells that aren't named, such as most elements' outer s, or in no orbital, as between the atoms. At the conduction-band bottom it is so large that the named shells are a poor description. Most metals' empty p shells aren't projected on, so their neighbours' counts and shares take in part of that weight."]}, "run_times": {"this_property": ["Our DFT code, r²SCAN single point with density of states, 2 runs (22 atoms, 96 k-points, 728-point k-mesh for the density of states): 55 to 62 s each on 16 vCPUs (AMD EPYC).", "Of these, the runs added for the analysis of the shells (methods run: r²SCAN) used 17 vCPU-minutes.", "Of these, the runs added for the analysis of the band edges (methods run: r²SCAN) used 15 vCPU-minutes.", "A calculation may also rest on runs that weren't added for it."]}}